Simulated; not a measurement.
{"formula": "Fe2HfSnO6", "space_group": "P1", "property": "magnetic ordering temperature, exchange couplings and magnons", "method": {"name": "r²SCAN+U (U = 2.5 eV on Fe) fit to collinear orders' energies, with a classical Monte Carlo", "program": "The DFT code and UppASD 6.0.2", "known_error": "On oxides and fluorides with a U it was mostly too low, and came within a quarter of the measured ordering temperature for 7 of 9 in our first test but only 1 of 11 in a second, where it gave 0.1 to 2 times the measured one, and it was far too high for a ferromagnetic iodide."}, "notes": ["The couplings are from the energies of collinear orders, with the relaxed crystal held. 28 runs were made, in cells of up to 20 atoms. The k-meshes have 36 to 100 points.", "The Curie–Weiss temperature is much rougher than an ordering temperature, and can have the wrong sign where couplings compete.", "A coupling's neighbours are the number of such pairs that an atom of its first site has, on average.", "With the same couplings, quantum spins S would have mean-field and Curie–Weiss temperatures (S + 1)/S times as large as these classical ones.", "With a U the couplings and magnons may still be too strong. Classical spins order too low, which can hide that in the temperature.", "An element's sites are numbered as they come in the structure.", "The values leave out spin–orbit coupling.", "The remaining notes are on the crystal's structure and ground state.", "In our tests on oxides, the gap in r²SCAN with a U missed measured ones by 0.5 eV on average, and was about as often too wide as too narrow.", "r²SCAN+U can choose the wrong magnetic order, or give one to a crystal that really has none."], "caution": "The crystal's structure or ground state is in some doubt; see the notes after the results.", "structure": {"cell": {"a": 5.285, "b": 5.34, "c": 5.64, "alpha": 61.88, "beta": 62.25, "gamma": 60.59}, "sites": [["Fe", "1a", 0, 0, 0], ["Fe", "1a", 0.4991, 0.5002, 0.5089], ["Hf", "1a", 0.2154, 0.2005, 0.3702], ["Sn", "1a", 0.7098, 0.7017, 0.8765], ["O", "1a", 0.0895, 0.8137, 0.6639], ["O", "1a", 0.3274, 0.5838, 0.1792], ["O", "1a", 0.4103, 0.0816, 0.6842], ["O", "1a", 0.6028, 0.9247, 0.1608], ["O", "1a", 0.8142, 0.4233, 0.6647], ["O", "1a", 0.9273, 0.3187, 0.1628]], "relaxed_in": "r²SCAN+U (U = 2.5 eV on Fe)", "starting_structure": "a calculated one from the Alexandria database"}, "values": {"curie_temperature_K": 56, "mean_field_temperature_K": 82, "curie_weiss_temperature_K": -82, "model_keeps_the_order": true, "magnon_bandwidth_meV": 11, "mean_spins_with_what_they_induce_μB": {"Fe1": 4.0, "Fe2": 4.0}, "chief_couplings": [{"pair": "Fe1–Fe2", "distance_Å": 3.84, "neighbours": 1, "spins": "opposed", "J_meV": -6.17}, {"pair": "Fe1–Fe2", "distance_Å": 3.87, "neighbours": 1, "spins": "opposed", "J_meV": -5.83}, {"pair": "Fe1–Fe2", "distance_Å": 3.87, "neighbours": 1, "spins": "opposed", "J_meV": -2.33}, {"pair": "Fe1–Fe2", "distance_Å": 3.87, "neighbours": 1, "spins": "opposed", "J_meV": -2.06}, {"pair": "Fe1–Fe2", "distance_Å": 3.9, "neighbours": 1, "spins": "opposed", "J_meV": -1.91}, {"pair": "Fe1–Fe2", "distance_Å": 3.95, "neighbours": 1, "spins": "opposed", "J_meV": -2.89}]}, "ground_state": {"method": "r²SCAN+U", "program": "dft", "energy_above_hull_meV_per_atom": 35, "magnetic_order": "ferrimagnetic"}, "notes_on_the_results": {"notes": ["They are fitted to E = −Σ J e·e over pairs of unit vectors, so a positive J favours parallel spins. There are 7 couplings, out to 5.3 Å, which take in those of longer bonds. Of the couplings, 1 is too small to tell from none, and taken as none. The fit has no separate term for one bond within that reach, at 5.28 Å, so its coupling is either missing or taken in by others. The fit misses the energies by 0.14 meV per spin, where those energies span 21 meV per spin.", "All of one atom's couplings add up to: Fe1 +21.2, Fe2 +21.2 meV. In such a sum each counts as positive where it favours this order. In the model, parallel spins lie 21 meV per spin above this order, with the structure held.", "In the model this order is stable against every small turn, so no spiral, canting or other order lies lower.", "The magnons are from linear spin-wave theory without anisotropy, and long waves travel at 4.0 km/s in the fastest direction and 3.1 in the slowest.", "The remaining notes are on the crystal's structure and ground state.", "The lowest calculated mixture of competing phases rests on the fitted energy of Fe, with which that metal's compounds are usually off by 0.1 eV for each of its atoms, and seldom by over 0.3. Alloys and other metal-rich compounds of Fe are left out in r²SCAN+U, and one of them might lower the mixture.", "Its opposed Fe moments are equal, as in an antiferromagnet, and it counts as ferrimagnetic only because no symmetry relates their sites."]}, "run_times": {"this_property": ["r²SCAN+U single point, 2 runs (10 atoms, 100 k-points, spin-polarised): 29 to 41 s each on 4 vCPUs (AMD EPYC).", "r²SCAN+U single point, 26 runs (20 atoms, spin-polarised): from 13 s (36 k-points) to 36 s (48 k-points) on 16 vCPUs (AMD EPYC), summing to 11 min.", "UppASD, classical Heisenberg Monte Carlo temperature scan with the model's ground state and spin waves (2 spins and 6 couplings per cell, supercells of some thousands of spins): 21 s on 16 vCPUs (AMD EPYC).", "Together these used 3.0 vCPU-hours."]}}